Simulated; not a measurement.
{"formula": "Ni2HfSb", "space_group": "P6_3/mmc", "property": "electric field gradients and quadrupole couplings", "method": {"name": "r²SCAN", "program": "our DFT code", "known_error": "In our tests on 74 crystals, 83 quadrupole couplings of various elements lay typically 10% from the measured ones, and within 25% four times in five, though small ones can be far off."}, "notes": ["The gradients are for atoms at rest. Vzz is the tensor's principal value of largest size. A coupling is the size of eQVzz/h, for the isotope's tabulated quadrupole moment Q (Stone, IAEA, INDC(NDS)-0833, 2021).", "Spin–orbit coupling is left out, which can move the gradients at and beside Hf and Sb. In our tests it moved some heavy elements' by next to nothing, and Bi's in Bi₂Se₃ by over half.", "The gradient at Ni is less sure than the known error says. In our repeats of gradients over 0.3 × 10²¹ V/m² that passed our other checks, our DFT code's and VASP's sizes differed by over a quarter at 17 of 48 sites of Ni and 12 of 44 of Ir, against 4% of all others."], "caution": "Some of these results are doubtful; see the notes after them.", "values": {"sites": {"Ni": {"Vzz_1e21_V_per_m2": -3.1, "asymmetry": 0.0, "isotope": "61Ni", "quadrupole_coupling_size_MHz": 12.1, "highest_NQR_line_MHz": 6.07}, "Hf": {"Vzz_1e21_V_per_m2": -5.13, "asymmetry": 0.0, "isotope": "177Hf", "quadrupole_coupling_size_MHz": 418, "highest_NQR_line_MHz": 89.5}, "Sb": {"Vzz_1e21_V_per_m2": 2.63, "asymmetry": 0.0, "Vzz_axis": "along c", "isotope": "121Sb", "quadrupole_coupling_size_MHz": 34.5, "highest_NQR_line_MHz": 10.4}}}, "structure": {"cell": {"a": 4.178, "c": 8.232}, "sites": [["Ni", "4f", "1/3", "2/3", 0.5966], ["Hf", "2c", "1/3", "2/3", 0.25], ["Sb", "2a", 0, 0, 0]], "relaxed_in": "r²SCAN", "starting_structure": "a calculated one from the Materials Project"}, "ground_state": {"method": "r²SCAN", "program": "our DFT code", "energy_above_hull_meV_per_atom": 50, "magnetic_order": "none"}, "notes_on_the_results": {"notes": ["By Löwdin's projections, Sb's p orbital along the axis of Vzz holds 1.25 electrons, and the two across it 1.26 each on average. These counts move charge from anions to cations, so they compare only between sites with like neighbours, and to about 0.03 electron. In our tests an imbalance of under 0.2 electron followed the gradient poorly.", "At Ni and Hf, a coarser mesh of k-points may change the gradient by up to a quarter, or by 0.04 × 10²¹ V/m² where it is small.", "The remaining notes are on the crystal's structure and ground state.", "Learned potentials relaxed some other structures of this formula and put them higher, and DFT didn't calculate them, so one may still be lower."]}, "run_times": {"this_property": ["Our DFT code, r²SCAN single point with electric field gradients (8 atoms, 4,000 k-points): 15 s on 16 vCPUs (AMD EPYC).", "Our DFT code, r²SCAN single point with electric field gradients (8 atoms, 1,800 k-points): 19 s on 4 vCPUs (AMD EPYC).", "Our DFT code, r²SCAN single point (8 atoms, 864 k-points): 15 s on 4 vCPUs (AMD EPYC).", "Together these used 6.3 vCPU-minutes."]}}